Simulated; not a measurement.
{"formula": "MgNiCoF6", "space_group": "P-31c", "property": "orbital make-up of the electronic states", "method": {"name": "r²SCAN+U (U = 2.4 eV on Ni and 2.3 eV on Co), with Löwdin's projections of the states", "program": "our DFT code", "known_error": "In our tests on eleven compounds of Cr to Ni, VASP's U, which acts on other orbitals than our DFT code's, gave the d states 1 to 9 points more of the valence edge, in one made the lowest empty state another band's, and moved the d states' centre up by up to 0.4 eV and the anion's p down by up to 0.6 in the five where those were compared, while another choice of orbitals often changes a share by 10 to 60% of itself."}, "notes": ["Our DFT code projects the states on free atoms' orbitals, made orthogonal by Löwdin's method, and our own script averages over energy, so counts and shares are approximate.", "A shell's centre is the mean energy of the middle 80% of its filled states, over all its element's atoms, and its marks are the means around their 10% and 90% points. Its count includes its share of the bonds, so a formally empty shell has one too.", "What a shell has below the lowest energy that is counted, as in the 2s bands of N, O and F, is left out, so its count can be short.", "Energies are from the valence-band top, and states are counted down to −12 eV. A shell may have gaps between its marks, so its centre is a mean and needn't be a level. Weight in a distant band can pull a mark far out, and the centre too.", "The U lowers the filled states of the shell that it acts on and raises the empty ones, so these figures depend on its size.", "The shares of the highest filled and the lowest empty state are means over any states that are degenerate with them. Those within 0.3 eV can differ, since a flatter band nearby can outweigh that state.", "The rest of the states lies in shells that aren't named, such as most elements' outer s, or in no orbital, as between the atoms. Most metals' empty p shells aren't projected on, so their neighbours' counts and shares take in part of that weight.", "The remaining notes are on the crystal's structure and ground state.", "In our tests on five chlorides and bromides, the gap in r²SCAN with a U was up to 1.5 eV too narrow. We have tested no fluoride, whose gap may be several eV too narrow.", "r²SCAN+U can choose the wrong magnetic order, or give one to a crystal that really has none."], "caution": "The crystal's structure or ground state is in some doubt; see the notes after the results.", "structure": {"cell": {"a": 5.116, "c": 8.71}, "sites": [["Mg", "2c", "1/3", "2/3", 0.25], ["Ni", "2b", 0, 0, 0], ["Co", "2d", "2/3", "1/3", 0.25], ["F", "12i", 0.0091, 0.3363, 0.1285]], "relaxed_in": "r²SCAN+U (U = 2.4 eV on Ni and 2.3 eV on Co)", "starting_structure": "a calculated one from the Alexandria database"}, "values": {"filled_shells": {"Ni 3d": {"electrons_per_atom": 8.1, "centre_eV": -2.49, "lower_mark_eV": -5.5, "upper_mark_eV": -1.2}, "Co 3d": {"electrons_per_atom": 7.1, "centre_eV": -2.06, "lower_mark_eV": -5.4, "upper_mark_eV": -0.1}, "F 2p": {"electrons_per_atom": 5.8, "centre_eV": -3.89, "lower_mark_eV": -5.7, "upper_mark_eV": -1.9}}, "shares_within_0.3_eV_of_the_valence_band_top_percent": {"Co 3d": 86, "F 2p": 13, "Ni 3d": 1, "the rest": 1}, "shares_within_0.3_eV_of_the_conduction_band_bottom_percent": {"Co 3d": 52, "Ni 3d": 41, "F 2p": 5, "the rest": 2}, "shares_of_the_highest_filled_state_percent": {"Co 3d": 80, "F 2p": 17, "Ni 3d": 3}, "shares_of_the_lowest_empty_state_percent": {"Co 3d": 97, "F 2p": 2, "the rest": 1}, "other_spins_edge_below_the_valence_band_top_eV": 0.69, "other_spins_edge_above_the_conduction_band_bottom_eV": 0.17, "top_and_bottom_have_opposite_spins": false}, "ground_state": {"method": "r²SCAN+U", "program": "our DFT code", "energy_above_hull_meV_per_atom": 40, "magnetic_order": "ferrimagnetic"}, "notes_on_the_results": {"notes": ["The remaining notes are on the crystal's structure and ground state.", "The electrons with a U may settle in several states, and this is the lowest that a search found in this cell."]}, "run_times": {"this_property": ["Our DFT code, r²SCAN+U single point with density of states (18 atoms, 108 k-points, 1,183-point k-mesh for the density of states, spin-polarised): 45 s on 16 vCPUs (AMD EPYC)."]}}